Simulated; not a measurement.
{"material": "Sr(001) on CaF₂(111) (fluorite structure)", "family": "metal films on oxides and halides", "design": {"metal": "Sr(001)", "substrate": "CaF2(111)"}, "interface": "Sr(001) on CaF₂(111) (fluorite structure)", "metal_structure": "fcc", "model": "A clean film on a clean face, at 0 K. It is strained to a common cell with at least six of its atoms to a layer, and never to a smaller one or a multiple of that, even where the two lattices match, so it usually meets the face at many different sites. The work of adhesion is the work to part them, or twice the metal's surface energy if that is less. The contact angle follows from it by the Young–Dupré equation.", "method": "r²SCAN+rVV10 with PAW at 450 eV, in the DFT code. The learned potential PET-MAD searched for the face's reconstruction and the film's placing, and DFT relaxed the lowest that it found, with the ceramic's lower half held and the film's outer layers rigid. There is no dipole correction. Each material's crystal and surface energy, and an insulator's band edges, were calculated once beforehand, and aren't among this design's timed runs.", "check_against_measurements": {"summary": "The work of adhesion was compared with published wetting, mostly read at second hand (Harding 1970, Ogino 1973, Li 1992, Gladkikh 2015, and others). Nearly all is of liquid drops, whose works were divided by 0.78, the median ratio of the liquids' measured tensions to the calculated surface energies. On 46 pairs, changes were 0.73 J/m² off, against 0.84 for predicting none, but changes of substrate alone were no better than predicting none, and Fe, Co and Ni on silica came out about 1 J/m² too low. So the least change is supported only for a change of metal. A single contact angle, fitted to all pairs, does better, at 0.60. Pairs that reacted in the laboratory were left out, though some are allowed here, such as Ti on MgO. The angle was not scored, and the height and the barrier are unchecked. Three pairs that were found later, on Y₂O₃ and BaTiO₃, were missed by 0.4 to 0.6 J/m², and leave those figures nearly as they are. Only 16 of the listed crystals were compared, so the rest are unchecked, as are films of Sb, Bi and compounds.", "properties": {"work of adhesion": {"bar": "missed, with an error in a change of 0.73 J/m² where at most 0.45 was allowed, and 73% of signs right where 80% were needed", "least_change_taken_as_resolved": "0.8 J/m²"}}, "failed": {"a work of adhesion's change between two substrates": "an error in a change of 0.68 J/m², against a bar of 0.45 and 0.60 for predicting no change"}}, "known_limit": "The work to part is the strained film's, while the metal's surface energy is the unstrained one. The contact angle, the cap on the work of adhesion and any interface energy therefore mix the two, and may be biased where the strain changes the film's area by over 5%, as it does in this cell. The size of that bias wasn't calculated.", "warnings": ["To fit the cell, the film is strained by over 7% in one direction, far more than a thick film would hold. The work to part is that strained film's, while the metal's surface energy, which sets the contact angle and caps the work of adhesion, is the unstrained one."], "work_of_adhesion_J_per_m2": 0.38, "work_to_part_J_per_m2": 0.38, "work_to_part_before_sides_relax_J_per_m2": 0.52, "work_to_part_by_PET_MAD_J_per_m2": 0.59, "given_back_as_sides_relax_J_per_m2": {"film": 0.03, "ceramic": 0.12}, "contact_angle_degrees": 95, "metal_surface_energy_J_per_m2": 0.42, "ceramic_surface_energy_mean_of_both_faces_J_per_m2": 0.6, "first_layer_above_highest_ceramic_atom_angstrom": 2.41, "first_layer_to_nearest_ceramic_atom": {"Sr–F": {"least_angstrom": 2.49, "mean_angstrom": 2.51, "film_atoms": 7, "film_atoms_near_the_least": 7, "near_means_within_angstrom": 0.35}, "Sr–Ca": {"least_angstrom": 3.76, "mean_angstrom": 3.91, "film_atoms": 7, "film_atoms_near_the_least": 7, "near_means_within_angstrom": 0.35}}, "in_the_top_angstrom_of_a_cell_of_the_bare_face": "1 F and 1 Ca", "area_angstrom2": 139.7, "film_principal_strains": [0.0936, -0.0078], "angle_as_laid_between_film_shortest_in_plane_bond_and_face_shortest_repeat_degrees": 12.2, "k_mesh": [4, 1, 1], "electron_barrier_with_HSE06_edges_eV": 1.56, "ceramic_HSE06_gap_on_its_mesh_eV": 9.53, "barrier_range_over_the_middle_atoms_eV": 0.42, "barrier_definition": "The bulk's HSE06 conduction edge, lined up on the electrostatic potential at the slab's middle atoms, less the slab's r²SCAN+rVV10 Fermi level. The range is the span of those atoms' line-ups. That span is between single sites of a thin, relaxed slab, and isn't the mean's error. In 173 test designs the innermost atoms alone moved the mean by at most about 0.25 eV.", "bulk_HSE06_and_r2SCAN_edges_seconds_on_16_CPUs": 4, "structure_relaxed_by_PET_MAD": {"cell_angstrom": [[5.745, 3.317, 0.0], [-13.404, 16.584, 0.0], [0.0, 0.0, 30.65]], "elements": ["F", "F", "F", "F", "F", "F", "F", "F", "F", "F", "F", "Ca", "Ca", "Ca", "Ca", "Ca", "Ca", "Ca", "Ca", "Ca", "Ca", "Ca", "F", "F", "F", "F", "F", "F", "F", "F", "F", "F", "F", "F", "F", "F", "F", "F", "F", "F", "F", "F", "F", "F", "Ca", "Ca", "Ca", "Ca", "Ca", "Ca", "Ca", "Ca", "Ca", "Ca", "Ca", "F", "F", "F", "F", "F", "F", "F", "F", "F", "F", "F", "F", "F", "F", "F", "F", "F", "F", "F", "F", "F", "F", "Ca", "Ca", "Ca", "Ca", "Ca", "Ca", "Ca", "Ca", "Ca", "Ca", "Ca", "F", "F", "F", "F", "F", "F", "F", "F", "F", "F", "F", "Sr", "Sr", "Sr", "Sr", "Sr", "Sr", "Sr", "Sr", "Sr", "Sr", "Sr", "Sr", "Sr", "Sr", "Sr", "Sr", "Sr", "Sr", "Sr", "Sr", "Sr", "Sr", "Sr", "Sr", "Sr", "Sr", "Sr", "Sr"], "positions_angstrom": [[-11.485, 15.478, 5.5], [-9.57, 12.162, 5.5], [-7.655, 15.478, 5.5], [-1.91, 12.162, 5.5], [-5.74, 12.162, 5.5], [0.004, 8.845, 5.5], [-3.825, 8.845, 5.5], [1.919, 5.528, 5.5], [-1.91, 5.528, 5.5], [-9.57, 18.795, 5.5], [0.004, 2.212, 5.5], [-7.658, 17.687, 6.313], [-5.743, 14.371, 6.313], [-9.573, 14.371, 6.313], [-3.828, 11.054, 6.313], [-7.658, 11.054, 6.313], [-1.914, 7.737, 6.313], [-5.743, 7.737, 6.313], [0.001, 4.42, 6.313], [1.916, 7.737, 6.313], [-11.488, 17.687, 6.313], [3.831, 4.42, 6.313], [-9.572, 16.583, 7.116], [-7.657, 13.266, 7.116], [-5.742, 16.583, 7.116], [-5.742, 9.95, 7.116], [-3.827, 13.266, 7.116], [-3.827, 6.633, 7.116], [-1.912, 9.95, 7.116], [-1.912, 3.316, 7.116], [0.002, 6.633, 7.116], [-13.402, 16.583, 7.116], [1.917, 3.316, 7.116], [-7.659, 17.689, 8.659], [-5.744, 14.372, 8.659], [-9.574, 14.372, 8.659], [-3.829, 11.056, 8.659], [-7.659, 11.056, 8.659], [-1.914, 7.739, 8.659], [-5.744, 7.739, 8.659], [0.001, 4.422, 8.659], [1.916, 7.739, 8.659], [-11.489, 17.689, 8.659], [3.83, 4.422, 8.659], [-9.574, 16.584, 9.454], [-7.66, 13.267, 9.454], [-5.745, 16.584, 9.454], [-5.745, 9.95, 9.454], [-3.83, 13.267, 9.454], [-3.83, 6.633, 9.454], [-1.915, 9.95, 9.454], [-1.915, 3.317, 9.454], [0.0, 6.633, 9.454], [0.0, 0.0, 9.454], [1.915, 3.317, 9.454], [-11.448, 15.449, 10.419], [-9.585, 12.2, 10.371], [-7.663, 15.526, 10.428], [-1.926, 12.136, 10.312], [-5.776, 12.158, 10.301], [0.036, 8.862, 10.41], [-3.795, 8.818, 10.385], [1.887, 5.535, 10.318], [-1.921, 5.573, 10.39], [3.855, 2.184, 10.366], [-0.02, 2.189, 10.299], [-9.592, 16.611, 12.123], [-7.651, 13.317, 11.973], [-5.736, 16.559, 12.127], [-5.746, 9.912, 11.856], [-3.862, 13.266, 11.84], [-3.821, 6.643, 12.133], [-1.871, 9.938, 11.994], [-1.951, 3.341, 11.864], [0.006, 6.677, 12.005], [-7.613, 19.889, 11.957], [1.893, 3.296, 11.837], [-11.486, 15.484, 12.709], [-9.524, 12.095, 12.647], [-7.652, 15.482, 12.729], [-1.966, 12.181, 12.561], [-5.764, 12.103, 12.542], [0.019, 8.859, 12.705], [-3.839, 8.913, 12.664], [1.906, 5.479, 12.57], [-1.865, 5.493, 12.673], [3.792, 2.293, 12.638], [-0.063, 2.226, 12.539], [-7.65, 17.81, 13.818], [-5.553, 14.113, 13.816], [-9.49, 14.344, 13.817], [-3.891, 11.114, 13.531], [-7.652, 10.994, 13.494], [-1.84, 7.795, 13.834], [-5.83, 7.973, 13.813], [0.024, 4.333, 13.549], [2.06, 7.571, 13.809], [-11.628, 18.002, 13.82], [3.783, 4.455, 13.49], [-12.137, 19.119, 16.13], [-7.784, 18.162, 16.303], [-15.225, 24.41, 16.324], [-10.876, 23.544, 16.223], [-18.3, 29.768, 16.14], [-13.814, 28.628, 16.21], [-16.934, 33.991, 16.309], [-9.335, 20.866, 19.094], [-10.714, 16.621, 19.18], [-12.349, 26.086, 19.165], [-13.698, 21.79, 19.116], [-15.366, 31.302, 19.092], [-16.744, 27.061, 19.103], [-19.734, 32.235, 19.182], [-12.214, 19.213, 22.117], [-7.837, 18.266, 22.117], [-15.223, 24.425, 22.117], [-10.846, 23.478, 22.117], [-18.232, 29.637, 22.117], [-13.856, 28.69, 22.117], [-16.865, 33.902, 22.117], [-9.342, 20.872, 25.15], [-10.71, 16.607, 25.15], [-12.351, 26.084, 25.15], [-13.719, 21.819, 25.15], [-15.36, 31.296, 25.15], [-16.728, 27.031, 25.15], [-19.737, 32.243, 25.15]]}, "structure_relaxed_by_DFT": {"cell_angstrom": [[5.745, 3.317, 0.0], [-13.404, 16.584, 0.0], [0.0, 0.0, 30.65]], "elements": ["F", "F", "F", "F", "F", "F", "F", "F", "F", "F", "F", "Ca", "Ca", "Ca", "Ca", "Ca", "Ca", "Ca", "Ca", "Ca", "Ca", "Ca", "F", "F", "F", "F", "F", "F", "F", "F", "F", "F", "F", "F", "F", "F", "F", "F", "F", "F", "F", "F", "F", "F", "Ca", "Ca", "Ca", "Ca", "Ca", "Ca", "Ca", "Ca", "Ca", "Ca", "Ca", "F", "F", "F", "F", "F", "F", "F", "F", "F", "F", "F", "F", "F", "F", "F", "F", "F", "F", "F", "F", "F", "F", "Ca", "Ca", "Ca", "Ca", "Ca", "Ca", "Ca", "Ca", "Ca", "Ca", "Ca", "F", "F", "F", "F", "F", "F", "F", "F", "F", "F", "F", "Sr", "Sr", "Sr", "Sr", "Sr", "Sr", "Sr", "Sr", "Sr", "Sr", "Sr", "Sr", "Sr", "Sr", "Sr", "Sr", "Sr", "Sr", "Sr", "Sr", "Sr", "Sr", "Sr", "Sr", "Sr", "Sr", "Sr", "Sr"], "positions_angstrom": [[-11.485, 15.478, 5.5], [-9.57, 12.162, 5.5], [-7.655, 15.478, 5.5], [-1.91, 12.162, 5.5], [-5.74, 12.162, 5.5], [0.004, 8.845, 5.5], [-3.825, 8.845, 5.5], [1.919, 5.528, 5.5], [-1.91, 5.528, 5.5], [-9.57, 18.795, 5.5], [0.004, 2.212, 5.5], [-7.658, 17.687, 6.313], [-5.743, 14.371, 6.313], [-9.573, 14.371, 6.313], [-3.828, 11.054, 6.313], [-7.658, 11.054, 6.313], [-1.914, 7.737, 6.313], [-5.743, 7.737, 6.313], [0.001, 4.42, 6.313], [1.916, 7.737, 6.313], [-11.488, 17.687, 6.313], [3.831, 4.42, 6.313], [-9.572, 16.583, 7.116], [-7.657, 13.266, 7.116], [-5.742, 16.583, 7.116], [-5.742, 9.95, 7.116], [-3.827, 13.266, 7.116], [-3.827, 6.633, 7.116], [-1.912, 9.95, 7.116], [-1.912, 3.316, 7.116], [0.002, 6.633, 7.116], [-13.402, 16.583, 7.116], [1.917, 3.316, 7.116], [-7.659, 17.689, 8.659], [-5.744, 14.372, 8.659], [-9.574, 14.372, 8.659], [-3.829, 11.056, 8.659], [-7.659, 11.056, 8.659], [-1.914, 7.739, 8.659], [-5.744, 7.739, 8.659], [0.001, 4.422, 8.659], [1.916, 7.739, 8.659], [-11.489, 17.689, 8.659], [3.83, 4.422, 8.659], [-9.574, 16.584, 9.454], [-7.66, 13.267, 9.454], [-5.745, 16.584, 9.454], [-5.745, 9.95, 9.454], [-3.83, 13.267, 9.454], [-3.83, 6.633, 9.454], [-1.915, 9.95, 9.454], [-1.915, 3.317, 9.454], [0.0, 6.633, 9.454], [0.0, 0.0, 9.454], [1.915, 3.317, 9.454], [-11.458, 15.45, 10.296], [-9.572, 12.2, 10.262], [-7.665, 15.522, 10.287], [-1.937, 12.144, 10.211], [-5.778, 12.145, 10.206], [0.033, 8.863, 10.267], [-3.795, 8.832, 10.261], [1.888, 5.518, 10.212], [-1.909, 5.565, 10.262], [3.862, 2.197, 10.258], [-0.032, 2.191, 10.201], [-9.604, 16.605, 11.928], [-7.638, 13.362, 11.838], [-5.742, 16.559, 11.949], [-5.74, 9.859, 11.731], [-3.893, 13.286, 11.708], [-3.824, 6.637, 11.909], [-1.832, 9.91, 11.834], [-1.995, 3.37, 11.73], [0.004, 6.726, 11.837], [-7.575, 19.875, 11.834], [1.893, 3.256, 11.706], [-11.467, 15.496, 12.717], [-9.534, 12.119, 12.607], [-7.647, 15.508, 12.701], [-1.982, 12.158, 12.511], [-5.773, 12.08, 12.498], [0.053, 8.878, 12.712], [-3.809, 8.882, 12.618], [1.876, 5.477, 12.513], [-1.872, 5.529, 12.622], [3.805, 2.268, 12.601], [-0.093, 2.228, 12.488], [-7.679, 17.761, 13.57], [-5.528, 14.107, 13.61], [-9.511, 14.344, 13.574], [-3.86, 11.076, 13.169], [-7.662, 11.006, 13.138], [-1.889, 7.759, 13.574], [-5.817, 7.917, 13.574], [0.003, 4.38, 13.174], [2.03, 7.592, 13.574], [-11.618, 18.0, 13.595], [3.782, 4.447, 13.136], [-11.984, 18.819, 15.935], [-7.768, 17.996, 16.091], [-15.28, 24.352, 16.074], [-10.986, 23.638, 15.995], [-18.449, 30.003, 15.958], [-13.749, 28.435, 15.988], [-17.033, 34.056, 16.094], [-9.352, 20.823, 18.819], [-10.746, 16.58, 19.017], [-12.388, 26.041, 18.954], [-13.71, 21.716, 18.833], [-15.39, 31.278, 18.821], [-16.79, 27.052, 18.829], [-19.767, 32.207, 19.026], [-12.24, 19.186, 21.789], [-7.863, 18.239, 21.789], [-15.249, 24.398, 21.789], [-10.872, 23.451, 21.789], [-18.258, 29.61, 21.789], [-13.881, 28.663, 21.789], [-16.89, 33.875, 21.789], [-9.368, 20.845, 24.822], [-10.735, 16.581, 24.822], [-12.377, 26.057, 24.822], [-13.744, 21.793, 24.822], [-15.386, 31.269, 24.822], [-16.754, 27.004, 24.822], [-19.763, 32.217, 24.822]]}, "notes_on_the_results": {"warnings": ["The ceramic's top, from which the height is taken, is at its highest F, and 0.22 Å above the bare face's. Of the atoms in its outer 1 Å, 7 of 11 F have risen by 0.19 to 0.23 Å, 3 of 11 Ca have risen by 0.13 to 0.14 Å and 4 of 11 F have sunk by 0.20 to 0.24 Å. The rest have kept their heights within 0.1 Å."]}, "run_times": ["search of a film's placings with PET-MAD (127 atoms): 210 s on 16 vCPUs (AMD EPYC).", "r²SCAN+rVV10 relaxation of a slab, 5 runs (28 to 127 atoms): 28 to 400 s each on 16 vCPUs (AMD EPYC).", "r²SCAN+rVV10 levels of a slab (127 atoms): 72 s on 16 vCPUs (AMD EPYC)."]}